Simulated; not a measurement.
{"fragment": "SiF3", "formula": "SiF3", "face": "Mo(111)", "about": "Part of a network of reactions for the thermal atomic layer deposition of Mo on itself. The slab was cut from the crystal at rev-vdW-DF2's lattice (a = 3.149 Å), and is 9.7 Å thick, with its lowest 50% of atoms held. In rev-vdW-DF2 its surface energy is 8% above that of the lowest face that was tried, (110). In rev-vdW-DF2's tests of this slab with Cl, CO and an adatom, a finer k-mesh than the energies' moved an energy of adsorption by up to 0.03 eV (1.5%), a wider cell (where the site was the same) by 0.010 eV (0.6%), and more held layers by 0.06 eV (3.7%), where the percentages are of those energies' mean size.", "method": "Plane-wave PAW DFT. rev-vdW-DF2 made the structures and vibrations, from starts that learned potentials proposed, and r²SCAN+rVV10, optB88-vdW and RPBE are single points on those structures. optB88-vdW is close kin to rev-vdW-DF2, so their agreement shows little, and RPBE has no dispersion, so it binds large fragments too weakly. A star marks what is adsorbed. Each fragment is alone in its cell on a clean face, where a film that grows is crowded and rough. Energies are electronic, with no zero-point energy unless they say so. The slab is Mo84, with its lowest 42 atoms held, in a cell of 1.20 nm² by 25 Å, with a dipole correction. Its k-mesh is 2×2 shifted for structures and 3×3 shifted for energies, which are extrapolated from a Gaussian smearing of 0.2 eV. Each energy had a search for lower electronic states. rev-vdW-DF2's also tested for a magnet, and the other methods have spin only where it found one. Free molecules and solids were relaxed in rev-vdW-DF2 too, in cells and meshes of their own, and each method has one cutoff for them and the slab. Atoms count as bonded within 1.22 times the sum of their covalent radii plus 0.1 Å, and hollows of different stacking aren't told apart. Wavenumbers are with the slab held still, so by the reduced mass the stretch of a bond to one of its atoms is too low, by up to about half where that atom is much the lighter.", "search": "The learned potential PET-MAD relaxed 112 starts, which were made by docking it at random sites. It then tried 64 changes to the lowest. Another learned potential relaxed 144 more starts. DFT relaxed 2 of the proposed structures.", "known_errors": ["Against 9 binding energies of H, O and small molecules on Ru, Rh and Ir, derived from measurements, the mean absolute error was 0.33 eV (29% of the mean size) in rev-vdW-DF2, 0.49 (43%) in r²SCAN+rVV10, 0.33 (29%) in optB88-vdW and 0.29 (25%) in RPBE. In rev-vdW-DF2, all of them were too strong. RPBE's error is mostly that of NH₃ and two alkanes, which it binds too weakly or not at all. In rev-vdW-DF2, 7 differences between them of over 0.2 eV (0.61 on average) were 25% off, and 100% had the right sign. So rev-vdW-DF2 missed our pass mark (0.2 eV and 25%, with differences under 50% off and 85% right in sign). Trends between faces are barely tested. No measured case had a halogen, a precursor or a large ligand, or was on Mo or a compound.", "A random 75 early fragments were searched again, about three times as hard and from another seed. In rev-vdW-DF2 that found a state over 0.1 eV lower (3% of a mean formation energy) in 6 of them, by at most 0.8 eV. The larger ones among them had had about 50 to 65 starts on PET-MAD, where later ones have 112."], "first_starts_that_became_something_else_on_PET-MAD": {"SiF* + 2 F*": 2, "SiF2* + F*": 2}, "formation_energy_eV": {"reaction": "3 HF(g) + SiH4(g) → SiF3* + 3.5 H2(g)", "rev-vdW-DF2": -5.58, "r²SCAN+rVV10": -6.2, "optB88-vdW": -5.65, "RPBE": -4.48, "range": "1.72 eV, 31% of their mean size (0.62 eV without RPBE)", "signs": "agree"}, "in_rev-vdW-DF2": {"bonded": "F to 1 Mo (×3); Si to 7 Mo", "bonds_to_the_slab_Å": {"F1–Mo(s)": [2.34], "Si2–Mo(s)": [2.48, 2.88, 2.88, 2.88, 3.18, 3.18, 3.19], "F3–Mo(s)": [2.33], "F4–Mo(s)": [2.33]}, "own_bonds_Å": {"F1–Si2": 1.7, "Si2–F3": 1.7, "Si2–F4": 1.7}, "bader_charge_e": -0.9, "bader_charges_e": {"F1": -0.85, "Si2": 1.67, "F3": -0.85, "F4": -0.85}, "work_function_eV": {"clean": 4.27, "with_it": 4.57}, "d_band_centre_of_the_bonded_atoms_when_clean_eV": -0.17, "largest_move_of_a_slab_atom_Å": 0.12, "wavenumbers_cm-1": "87 107 108 186 187 214 282 282 429 616 617 627", "poses_and_their_eV_above_it_on_the_structures_mesh": [["F to 1 Mo (×3); Si to 7 Mo", 0.0], ["Si to 4 Mo; F to 1 Mo", 0.14]], "structure_Å": "F1 0.00 0.00 2.02; Si2 0.47 -1.36 1.11; F3 -0.47 -2.45 2.02; F4 1.89 -1.63 2.02; Mo(s) -0.41 1.17 0.04; Mo(s) 0.48 -1.36 -1.36; Mo(s) -2.08 -0.86 -0.71; Mo(s) 1.32 -3.82 -0.71; Mo(s) 2.18 0.61 -0.71; Mo(s) 3.10 -1.86 0.04; Mo(s) -1.28 -3.37 0.04"}, "run_times": ["a search for a fragment's poses with the learned potential PET-MAD (88 atoms): 498 s on 16 vCPUs (Intel Xeon).", "relaxations with a learned potential, and not DFT (88 atoms): 16 s on one shared H100.", "rev-vdW-DF2 relaxation of a slab, 3 runs (84 to 88 atoms): 71 to 259 s each on 16 vCPUs (AMD EPYC, Intel Xeon).", "rev-vdW-DF2 single point on a slab, with a search for lower electronic states, 3 runs (84 to 88 atoms): 55 to 1,180 s each on 16 vCPUs (AMD EPYC, Intel Xeon).", "r²SCAN+rVV10 single point on a slab, with a search for lower electronic states, 2 runs (84 to 88 atoms): 183 to 356 s each on 16 vCPUs (AMD EPYC).", "optB88-vdW single point on a slab, with a search for lower electronic states, 2 runs (84 to 88 atoms): 81 to 214 s each on 16 vCPUs (Intel Xeon).", "RPBE single point on a slab, with a search for lower electronic states, 2 runs (84 to 88 atoms): 105 to 168 s each on 16 vCPUs (Intel Xeon).", "rev-vdW-DF2 force constants of an adsorbate by finite differences in the DFT code (88 atoms): 512 s on 16 vCPUs (AMD EPYC)."]}